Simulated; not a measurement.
{"formula": "Ru2SeS3", "space_group": "P2_1", "property": "core-level binding energy in X-ray photoemission", "of": {"line": "Se 3d5/2"}, "method": {"name": "HSE06 without the valence electrons' spin–orbit coupling, with a core electron taken out of one atom in a supercell of 48 atoms, and the valence electrons relaxed (ΔSCF)", "program": "dft", "known_error": "In our tests without moments, this calculation in HSE06 put 15 measured lines of elements past Ti too low by 0.4 to 2.8 eV, so only differences between one element's crystals should be set against measurements."}, "notes": ["The hole leaves the supercell charged. The DFT code adds 0.15 eV for its periodic images, with the electrons' permittivity of 14.8 to 15.2 that it gives in r²SCAN.", "Counted from the valence band's top, an energy tells as much of that top as of the atom's charge, and a spectrum that is counted from the Fermi level would lie higher.", "The energies are the calculation's own, with no measured line to set their scale. In the supercell, the DFT code's search for a lower state of the electrons was off. Satellites, vibrations and surfaces are left out."], "values": {"binding_energy_from_the_valence_band_top_eV": 53.3, "counted_from": "the valence band's top"}, "structure": {"cell": {"a": 5.72, "b": 5.721, "c": 5.724, "beta": 90.69}, "sites": [["Ru", "2a", -0.0001, 0, 0.2594], ["Ru", "2a", 0.4925, 0.5082, 0.2515], ["Se", "2a", 0.1172, 0.8889, 0.8667], ["S", "2a", 0.1155, 0.6205, 0.3681], ["S", "2a", 0.3869, 0.1188, 0.3642], ["S", "2a", 0.3878, 0.3928, 0.8591]], "relaxed_in": "r²SCAN", "starting_structure": "a calculated one from the Materials Project"}, "ground_state": {"method": "r²SCAN", "program": "dft", "energy_above_hull_meV_per_atom": 25, "magnetic_order": "none"}, "notes_on_the_results": {"notes": ["The same calculation in plain r²SCAN gives 54.69 eV. Part of that difference is the core's own, and alike in all of the element's crystals.", "The remaining notes are on the crystal's structure and ground state.", "At its size, the gap in r²SCAN is typically 20 to 40% too narrow, by our tests, and can be under half the real one."]}, "run_times": {"this_property": ["HSE06 single point (12 atoms, 64 k-points): 25 s on 16 vCPUs (AMD EPYC).", "r²SCAN DFPT permittivity and Born charges with their ground state (12 atoms, 180 k-points, further k-points of its own for the field's response): 41 s on 16 vCPUs (AMD EPYC).", "pydefect, image-charge correction: 2 s on 4 vCPUs (AMD EPYC).", "HSE06 ΔSCF core-level binding energy from a ground state and a spin-polarised core-hole run (48 atoms, 16 k-points): 46 min on 32 vCPUs (AMD EPYC).", "r²SCAN single point (12 atoms, 64 k-points): 12 s on 4 vCPUs (AMD EPYC).", "r²SCAN ΔSCF core-level binding energy from a ground state and a spin-polarised core-hole run (48 atoms, 16 k-points): 1.9 min on 16 vCPUs (AMD EPYC).", "Together these used 26 vCPU-hours."]}}